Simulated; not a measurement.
{"formula": "Ba2SrTeO6", "space_group": "R-3", "property": "electric field gradients and quadrupole couplings", "method": {"name": "r²SCAN", "program": "dft", "known_error": "In our tests on 74 crystals, 83 quadrupole couplings of various elements lay typically 10% from the measured ones, and within 25% four times in five, though small ones can be far off."}, "notes": ["The gradients are for atoms at rest. Vzz is the tensor's principal value of largest size. A coupling is the size of eQVzz/h, for the isotope's tabulated quadrupole moment Q (Stone, IAEA, INDC(NDS)-0833, 2021).", "Spin–orbit coupling is left out, which can move the gradients at and beside Te. In our tests it moved some heavy elements' by next to nothing, and Bi's in Bi₂Se₃ by over half.", "The remaining notes are on the crystal's structure and ground state.", "The gap in r²SCAN is typically 20 to 30% too narrow, by our tests."], "structure": {"cell": {"a": 6.113, "c": 14.745}, "sites": [["Ba", "6c", 0, 0, 0.2516], ["Sr", "3a", 0, 0, 0], ["Te", "3b", 0, 0, 0.5], ["O", "18f", 0.0399, 0.4721, 0.2422]], "relaxed_in": "r²SCAN", "starting_structure": "a calculated one from the Materials Project"}, "values": {"sites": {"Ba": {"Vzz_1e21_V_per_m2": 3.39, "asymmetry": 0.0, "isotope": "137Ba", "quadrupole_coupling_size_MHz": 19.4, "highest_NQR_line_MHz": 9.68}, "Sr": {"Vzz_1e21_V_per_m2": 1.69, "asymmetry": 0.0, "isotope": "87Sr", "quadrupole_coupling_size_MHz": 12.5, "highest_NQR_line_MHz": 2.08}, "Te": {"Vzz_1e21_V_per_m2": 0.097, "asymmetry": 0.0}, "O": {"Vzz_1e21_V_per_m2": 9.45, "asymmetry": 0.09, "Vzz_axis": "towards a neighbouring Te", "isotope": "17O", "quadrupole_coupling_size_MHz": 5.85, "highest_NQR_line_MHz": 1.75}}}, "ground_state": {"method": "r²SCAN", "program": "dft", "energy_above_hull_meV_per_atom": 0, "magnetic_order": "none"}, "notes_on_the_results": {"notes": ["By Löwdin's projections, O's p orbital along the axis of Vzz holds 1.51 electrons, and the two across it 1.77 each on average. These counts move charge from anions to cations, so they compare only between sites with like neighbours, and to about 0.03 electron. They can explain a change of tens of percent in a gradient, but no smaller one."]}, "run_times": {"this_property": ["r²SCAN single point with electric field gradients (10 atoms, 6×6×6 k-mesh): 5 s on 4 vCPUs (AMD EPYC).", "r²SCAN single point (10 atoms, 6×6×6 k-mesh): 6 s on 4 vCPUs (AMD EPYC).", "Together these used 44 vCPU-seconds."]}}